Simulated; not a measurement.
{"formula": "SrAg2Zn3", "space_group": "P6/mmm", "property": "orbital make-up of the electronic states", "method": {"name": "r²SCAN, with Löwdin's projections of the states", "program": "our DFT code", "known_error": "In our tests on 61 crystals, our DFT code and VASP agreed within 0.05 eV on a centre and 1 point on a share nine times in ten, but another choice of orbitals often changes a share by 10 to 60% of itself, and typically moves a centre by 0.1 eV, or by 0.3 for an early metal's d and 0.7 for a metal's p."}, "notes": ["Our DFT code projects the states on free atoms' orbitals, made orthogonal by Löwdin's method, and our own script averages over energy, so counts and shares are approximate.", "A shell's centre is the mean energy of the middle 80% of its filled states, over all its element's atoms, and its marks are the means around their 10% and 90% points. Its count includes its share of the bonds, so a formally empty shell has one too.", "In our tests against measurement (in arXiv:1505.05245 and arXiv:2007.11150), r²SCAN put the d states of Zn and Cd 1.6 to 3.2 eV too high.", "Energies are from the Fermi level, and states are counted down to −12 eV, or −17 for Zn 3d. A shell may have gaps between its marks, so its centre is a mean and needn't be a level. Weight in a distant band can pull a mark far out, and the centre too.", "Densities of states are of both spins, and are converged to about 5%, except beside narrow peaks and in dips. Those at the Fermi level are averaged over about 0.1 eV, so beside a steep edge they take in its tail.", "The empty d shell of Sr is projected on for the shares, and not for the counts.", "The d shell of Sr is wide enough to take in part of the neighbours' states, so its weight at the Fermi level can be too high."], "caution": "Some of these results are doubtful; see the notes after them.", "structure": {"cell": {"a": 5.524, "c": 4.443}, "sites": [["Sr", "1a", 0, 0, 0], ["Ag", "2c", "1/3", "2/3", 0], ["Zn", "3g", 0.5, 0, 0.5]], "relaxed_in": "r²SCAN", "starting_structure": "a calculated one from the Alexandria database"}, "values": {"filled_shells": {"Ag 4d": {"electrons_per_atom": 9.9, "centre_eV": -5.29, "lower_mark_eV": -6.3, "upper_mark_eV": -4.5}, "Zn 3d": {"electrons_per_atom": 10.0, "centre_eV": -7.53, "lower_mark_eV": -7.9, "upper_mark_eV": -7.0}}, "states_at_the_fermi_level_per_eV_per_atom": 0.44, "mean_states_per_eV_per_atom_in_ranges_from_the_fermi_level": {"−1.5 to 0 eV": 0.34, "−0.3 to 0 eV": 0.38, "0 to 0.3 eV": 0.51, "0 to 1.5 eV": 0.36}, "shares_at_the_fermi_level_percent": {"Sr 4d": 34, "Ag 4d": 3, "Zn 3d": 1, "the rest": 62}, "states_at_the_fermi_level_per_eV_per_atom_of_its_element": {"Sr 4d": 0.9, "Ag 4d": 0.045, "Zn 3d": 0.006}}, "ground_state": {"method": "r²SCAN", "program": "our DFT code", "energy_above_hull_meV_per_atom": 20, "magnetic_order": "none"}, "notes_on_the_results": {"notes": ["Within 1.5 eV of the Fermi level the density of states, per eV and atom and averaged over about 0.1 eV, is highest (0.51) at +0.20 eV. It stays above half of that from −1.83 to +1.28 eV, which reaches beyond those 1.5 eV. Within 1.5 eV of the Fermi level it is lowest (0.24) at the upper end of that range.", "The rest of the states lies in shells that aren't named, such as most elements' outer s, or in no orbital, as between the atoms. At the Fermi level it is so large that the named shells are a poor description. Most metals' empty p shells aren't projected on, so their neighbours' counts and shares take in part of that weight."]}, "run_times": {"this_property": ["Our DFT code, r²SCAN single point with density of states, 2 runs (6 atoms, 8×8×8 k-mesh, 2,940-point k-mesh for the density of states): 26 to 30 s each on 4 vCPUs (AMD EPYC).", "Of these, the runs added for the analysis of the shells (methods run: r²SCAN) used 1.7 vCPU-minutes.", "Of these, the runs added for the analysis of the Fermi level (methods run: r²SCAN) used 2.0 vCPU-minutes.", "A calculation may also rest on runs that weren't added for it."]}}